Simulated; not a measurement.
{"formula": "Na4UO5", "space_group": "I4/m", "property": "spin–orbit splittings at the band edges", "method": {"name": "r²SCAN with spin–orbit coupling", "program": "dft", "known_error": "In our tests on 11 semiconductors with no atom heavier than tellurium, r²SCAN's split-off energies were typically 5% under the measured ones (in Carrier and Wei, arXiv:cond-mat/0403409), while its gaps are usually too narrow, and its spin splittings have had only one test against measurement (Sakano et al., arXiv:1205.3005)."}, "notes": ["The bands, and so the gap, were made self-consistent with spin–orbit coupling, with no atom moved.", "The crystal has an inversion, which with time reversal keeps every level twofold, so no band's spins are split.", "Coordinates of k are in the reciprocal axes of the conventional cell.", "The remaining notes are on the crystal's structure and ground state.", "Where empty 5f levels set the gap, that in r²SCAN can be far narrower than a hybrid functional's, and we haven't tested it against measurement.", "With spin–orbit coupling a gap in r²SCAN is usually too narrow, so it needn't be nearer the real one than the gap without."], "structure": {"cell": {"a": 7.487, "c": 4.633}, "sites": [["Na", "8h", 0.1953, 0.4045, 0], ["U", "2a", 0, 0, 0], ["O", "2b", 0, 0, 0.5], ["O", "8h", 0.0795, 0.7418, 0]], "relaxed_in": "r²SCAN", "starting_structure": "a calculated one from the Materials Project"}, "values": {"r²SCAN_gap_without_the_coupling_eV": 2.4, "r²SCAN_gap_with_the_coupling_eV": 2.08, "valence_top_at": "zone-boundary point k = (1, 0, 0)", "conduction_bottom_at": "zone-boundary point k = (0.5, 0, 0.5)", "valence_spin_splitting_meV": 0, "valence_spin_splitting_coefficient_α_eV_Å": 0, "conduction_spin_splitting_meV": 0, "conduction_spin_splitting_coefficient_α_eV_Å": 0}, "ground_state": {"method": "r²SCAN", "program": "dft", "energy_above_hull_meV_per_atom": 0, "magnetic_order": "none"}, "notes_on_the_results": {"notes": ["Without the coupling, the valence edge at the zone-boundary point k = (0.5, 0.5, 0) has three levels within 591 meV. With it, the second pair of levels there lies 370 meV lower than the first, and the third 830 meV lower. The closest fit to one threefold level has a split-off energy of 513 meV. That doesn't count as a value, since levels so far apart may be unrelated, and fit by chance.", "Without the coupling, the conduction edge isn't a threefold level that lies clear of the other bands, so it gets no split-off energy.", "The remaining notes are on the crystal's structure and ground state.", "An estimate puts this formula's other structure higher. It rests on a stored DFT result in the DFT code's r²SCAN."]}, "run_times": {"this_property": ["r²SCAN+SOC single point with band energies (10 atoms, 81 k-points, with a search for the band edges over many further k-points): 39 s on 16 vCPUs (AMD EPYC)."]}}